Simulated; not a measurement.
{"material": "amorphous Ho₀.₇Ta₀.₃O₁.₈ on GaN", "family": "amorphous insulators on GaN and silicon carbide", "design": {"channel": "GaN", "host": "Ho", "guest": "Ta", "share": 0.3, "nitrogen": 0}, "what": "one periodic stack of amorphous Ho₀.₇Ta₀.₃O₁.₈ and GaN(0001), with two interfaces", "formula": "Ga120Ho25Ta11H18N120O74", "method": "Quenched from the melt with the learned potential PET-MAD, and partly relaxed in r²SCAN (our DFT code) with the channel's inner planes held. The barriers use this stack's line-up, HSE06 edges for the channel, and dielectric-dependent PBE0 edges for the vibrating glass. The channel is two mirrored halves, whose backs are capped with hydrogen and face each other across a gap.", "check_against_measurements": {"summary": "Barriers for holes were compared with 18 photoemission values from three groups, mostly of simple oxides on GaN. A change of insulator within one group's values was 0.63 eV off, against 1.03 eV for predicting no change, but among the metal oxides alone it was hardly better than predicting no change. Barriers for electrons failed the same check (1.6 eV off, no better than no change), and oxynitrides, the interface's own dipole and the other properties are unchecked.", "properties": {"barrier for holes": {"bar": "missed, with an error in a change of 0.63 eV, where 0.5 was allowed and predicting no change gives 1.03", "least_change_taken_as_resolved": "0.65 eV"}}, "failed": {"barrier for electrons": "an error in a change of 1.63 eV, against a bar of 0.50 and 1.60 for predicting no change"}}, "known_limit": "Against 12 measured cases on GaN and SiC, ten of this method's conduction edges were within about 0.8 eV, as often high as low. MgO's was about 3 eV too low, and that of an oxide of Al and Ti 1.5 eV too high. So a change in the barrier for electrons between insulators was no better than predicting none. Where our DFT code holds a lanthanide's 4f shell in the core, it uses pslibrary's PAW files with an added f projector. That projector was set by agreement with VASP, so a repeat in VASP isn't wholly independent.", "caveats": ["The learned potential treated Ho as Y. DFT has Ho with its 4f shell in the core, so the edges leave out any 4f levels.", "By our own rule, a cell is partly crystallised if its cations' strongest Bragg peak is over half a perfect crystal's. Glassy ones have 0.15 to 0.4 of it, and some lie between.", "The hybrid's gaps of these glasses can miss those of real films by about 2 eV either way. Silica's is 9.9 eV against a measured 8.9 (Afanas'ev and Stesmans, 2000), and MgO's barriers on GaN are 2.3 eV for holes and 0.1 for electrons, against a measured 1.2 and 2.8 (Supardan and colleagues, 2019)."], "quench_ps": 13.8, "partly_crystallised": false, "strongest_bragg_peak_of_the_cations": 0.325, "barriers_ev": {"electrons": 1.952, "holes": 0.946}, "r2scan_gap_at_one_k_point_ev": 2.369, "largest_force_left_ev_angstrom": 0.386, "structure_from_learned_potential": {"lattice_angstrom": [[9.567, 5.524, 0.0], [-9.567, 5.524, 0.0], [0.0, 0.0, 45.644]], "sites_fractional": [["Ga", 0.9999, 0.5035, 0.6172], ["Ga", 0.1658, 0.8341, 0.6138], ["Ga", 0.0012, 0.0037, 0.6134], ["Ga", 0.1693, 0.3369, 0.6149], ["Ga", 0.3318, 0.6653, 0.6155], ["Ga", 0.3346, 0.1713, 0.6136], ["Ga", 0.4996, 0.5032, 0.6134], ["Ga", 0.665, 0.8329, 0.6136], ["Ga", 0.5007, 0.9968, 0.6163], ["Ga", 0.6691, 0.3374, 0.6136], ["Ga", 0.8299, 0.6672, 0.6147], ["Ga", 0.8285, 0.1625, 0.6163], ["N", 0.1631, 0.6667, 0.601], ["N", 0.3354, 0.0023, 0.6016], ["N", 0.1682, 0.1701, 0.5998], ["N", 0.332, 0.5008, 0.5998], ["N", 0.4975, 0.8328, 0.6003], ["N", 0.5013, 0.3356, 0.6003], ["N", 0.666, 0.6674, 0.6001], ["N", 0.8339, 0.001, 0.6003], ["N", 0.6648, 0.1661, 0.6015], ["N", 0.8358, 0.5031, 0.6005], ["N", 0.9982, 0.834, 0.6011], ["N", 0.9978, 0.334, 0.6032], ["Ga", 0.1659, 0.666, 0.5582], ["Ga", 0.3343, 0.0004, 0.5582], ["Ga", 0.1671, 0.1675, 0.5574], ["Ga", 0.3329, 0.5003, 0.5576], ["Ga", 0.4992, 0.8332, 0.5579], ["Ga", 0.5003, 0.3337, 0.5575], ["Ga", 0.6667, 0.6668, 0.5575], ["Ga", 0.8334, 0.0004, 0.5577], ["Ga", 0.6663, 0.166, 0.5583], ["Ga", 0.8345, 0.5007, 0.558], ["Ga", 0.9996, 0.8331, 0.5579], ["Ga", 0.9995, 0.3336, 0.559], ["N", 0.0, 0.5, 0.5438], ["N", 0.1667, 0.8333, 0.5438], ["N", 0.0, 0.0, 0.5438], ["N", 0.1667, 0.3333, 0.5438], ["N", 0.3333, 0.6667, 0.5438], ["N", 0.3333, 0.1667, 0.5438], ["N", 0.5, 0.5, 0.5438], ["N", 0.6667, 0.8333, 0.5438], ["N", 0.5, 0.0, 0.5438], ["N", 0.6667, 0.3333, 0.5438], ["N", 0.8333, 0.6667, 0.5438], ["N", 0.8333, 0.1667, 0.5438], ["Ga", 0.0, 0.5, 0.5009], ["Ga", 0.1667, 0.8333, 0.5009], ["Ga", 0.0, 0.0, 0.5009], ["Ga", 0.1667, 0.3333, 0.5009], ["Ga", 0.3333, 0.6667, 0.5009], ["Ga", 0.3333, 0.1667, 0.5009], ["Ga", 0.5, 0.5, 0.5009], ["Ga", 0.6667, 0.8333, 0.5009], ["Ga", 0.5, 0.0, 0.5009], ["Ga", 0.6667, 0.3333, 0.5009], ["Ga", 0.8333, 0.6667, 0.5009], ["Ga", 0.8333, 0.1667, 0.5009], ["N", 0.1667, 0.6667, 0.4869], ["N", 0.3333, 1.0, 0.4869], ["N", 0.1667, 0.1667, 0.4869], ["N", 0.3333, 0.5, 0.4869], ["N", 0.5, 0.8333, 0.4869], ["N", 0.5, 0.3333, 0.4869], ["N", 0.6667, 0.6667, 0.4869], ["N", 0.8333, 1.0, 0.4869], ["N", 0.6667, 0.1667, 0.4869], ["N", 0.8333, 0.5, 0.4869], ["N", 0.0, 0.8333, 0.4869], ["N", 1.0, 0.3333, 0.4869], ["Ga", 0.1667, 0.6667, 0.444], ["Ga", 0.3333, 1.0, 0.444], ["Ga", 0.1667, 0.1667, 0.444], ["Ga", 0.3333, 0.5, 0.444], ["Ga", 0.5, 0.8333, 0.444], ["Ga", 0.5, 0.3333, 0.444], ["Ga", 0.6667, 0.6667, 0.444], ["Ga", 0.8333, 1.0, 0.444], ["Ga", 0.6667, 0.1667, 0.444], ["Ga", 0.8333, 0.5, 0.444], ["Ga", 0.0, 0.8333, 0.444], ["Ga", 1.0, 0.3333, 0.444], ["N", 0.0, 0.5, 0.43], ["N", 0.1667, 0.8333, 0.43], ["N", 0.0, 0.0, 0.43], ["N", 0.1667, 0.3333, 0.43], ["N", 0.3333, 0.6667, 0.43], ["N", 0.3333, 0.1667, 0.43], ["N", 0.5, 0.5, 0.43], ["N", 0.6667, 0.8333, 0.43], ["N", 0.5, 0.0, 0.43], ["N", 0.6667, 0.3333, 0.43], ["N", 0.8333, 0.6667, 0.43], ["N", 0.8333, 0.1667, 0.43], ["Ga", 0.0, 0.5, 0.3871], ["Ga", 0.1667, 0.8333, 0.3871], ["Ga", 0.0, 0.0, 0.3871], ["Ga", 0.1667, 0.3333, 0.3871], ["Ga", 0.3333, 0.6667, 0.3871], ["Ga", 0.3333, 0.1667, 0.3871], ["Ga", 0.5, 0.5, 0.3871], ["Ga", 0.6667, 0.8333, 0.3871], ["Ga", 0.5, 0.0, 0.3871], ["Ga", 0.6667, 0.3333, 0.3871], ["Ga", 0.8333, 0.6667, 0.3871], ["Ga", 0.8333, 0.1667, 0.3871], ["N", 0.1667, 0.6667, 0.3731], ["N", 0.3333, 1.0, 0.3731], ["N", 0.1667, 0.1667, 0.3731], ["N", 0.3333, 0.5, 0.3731], ["N", 0.5, 0.8333, 0.3731], ["N", 0.5, 0.3333, 0.3731], ["N", 0.6667, 0.6667, 0.3731], ["N", 0.8333, 1.0, 0.3731], ["N", 0.6667, 0.1667, 0.3731], ["N", 0.8333, 0.5, 0.3731], ["N", 0.0, 0.8333, 0.3731], ["N", 1.0, 0.3333, 0.3731], ["H", 0.3333, 1.0, 0.3507], ["H", 0.1667, 0.1667, 0.3507], ["H", 0.3333, 0.5, 0.3507], ["H", 0.5, 0.8333, 0.3507], ["H", 0.6667, 0.6667, 0.3507], ["H", 0.6667, 0.1667, 0.3507], ["H", 0.8333, 0.5, 0.3507], ["H", 0.0, 0.8333, 0.3507], ["H", 1.0, 0.3333, 0.3507], ["Ga", 0.9993, 0.5076, 0.0065], ["Ga", 0.1631, 0.8346, 0.9984], ["Ga", 0.0031, 0.002, 0.9975], ["Ga", 0.1708, 0.3416, 0.003], ["Ga", 0.3348, 0.6687, 0.0083], ["Ga", 0.3339, 0.1721, 0.9973], ["Ga", 0.505, 0.5031, 0.9983], ["Ga", 0.6648, 0.8343, 0.9988], ["Ga", 0.4996, 0.003, 0.9975], ["Ga", 0.6665, 0.3324, 0.998], ["Ga", 0.8302, 0.6727, 0.0015], ["Ga", 0.837, 0.1702, 0.0018], ["N", 0.171, 0.6746, 0.0159], ["N", 0.3319, 0.0033, 0.0122], ["N", 0.1678, 0.1718, 0.0134], ["N", 0.3409, 0.5046, 0.0155], ["N", 0.5008, 0.8382, 0.0139], ["N", 0.5014, 0.3351, 0.0127], ["N", 0.663, 0.6696, 0.0148], ["N", 0.8338, 0.0005, 0.0128], ["N", 0.668, 0.1673, 0.0135], ["N", 0.8269, 0.5018, 0.0146], ["N", 0.9997, 0.8363, 0.0144], ["N", 0.002, 0.3384, 0.0161], ["Ga", 0.1669, 0.6691, 0.0587], ["Ga", 0.3332, 0.0008, 0.0555], ["Ga", 0.167, 0.1659, 0.0564], ["Ga", 0.3352, 0.4992, 0.0583], ["Ga", 0.5029, 0.8368, 0.0574], ["Ga", 0.5, 0.3331, 0.0559], ["Ga", 0.6656, 0.6668, 0.0569], ["Ga", 0.8341, 0.9994, 0.0562], ["Ga", 0.6664, 0.167, 0.0564], ["Ga", 0.83, 0.4996, 0.0574], ["Ga", 0.0003, 0.8342, 0.0567], ["Ga", 0.0, 0.3328, 0.0583], ["N", 0.0, 0.5, 0.0709], ["N", 0.1667, 0.8333, 0.0709], ["N", 0.0, 0.0, 0.0709], ["N", 0.1667, 0.3333, 0.0709], ["N", 0.3333, 0.6667, 0.0709], ["N", 0.3333, 0.1667, 0.0709], ["N", 0.5, 0.5, 0.0709], ["N", 0.6667, 0.8333, 0.0709], ["N", 0.5, 0.0, 0.0709], ["N", 0.6667, 0.3333, 0.0709], ["N", 0.8333, 0.6667, 0.0709], ["N", 0.8333, 0.1667, 0.0709], ["Ga", 0.0, 0.5, 0.1138], ["Ga", 0.1667, 0.8333, 0.1138], ["Ga", 0.0, 0.0, 0.1138], ["Ga", 0.1667, 0.3333, 0.1138], ["Ga", 0.3333, 0.6667, 0.1138], ["Ga", 0.3333, 0.1667, 0.1138], ["Ga", 0.5, 0.5, 0.1138], ["Ga", 0.6667, 0.8333, 0.1138], ["Ga", 0.5, 0.0, 0.1138], ["Ga", 0.6667, 0.3333, 0.1138], ["Ga", 0.8333, 0.6667, 0.1138], ["Ga", 0.8333, 0.1667, 0.1138], ["N", 0.1667, 0.6667, 0.1278], ["N", 0.3333, 1.0, 0.1278], ["N", 0.1667, 0.1667, 0.1278], ["N", 0.3333, 0.5, 0.1278], ["N", 0.5, 0.8333, 0.1278], ["N", 0.5, 0.3333, 0.1278], ["N", 0.6667, 0.6667, 0.1278], ["N", 0.8333, 1.0, 0.1278], ["N", 0.6667, 0.1667, 0.1278], ["N", 0.8333, 0.5, 0.1278], ["N", 0.0, 0.8333, 0.1278], ["N", 1.0, 0.3333, 0.1278], ["Ga", 0.1667, 0.6667, 0.1707], ["Ga", 0.3333, 1.0, 0.1707], ["Ga", 0.1667, 0.1667, 0.1707], ["Ga", 0.3333, 0.5, 0.1707], ["Ga", 0.5, 0.8333, 0.1707], ["Ga", 0.5, 0.3333, 0.1707], ["Ga", 0.6667, 0.6667, 0.1707], ["Ga", 0.8333, 1.0, 0.1707], ["Ga", 0.6667, 0.1667, 0.1707], ["Ga", 0.8333, 0.5, 0.1707], ["Ga", 0.0, 0.8333, 0.1707], ["Ga", 1.0, 0.3333, 0.1707], ["N", 0.0, 0.5, 0.1847], ["N", 0.1667, 0.8333, 0.1847], ["N", 0.0, 0.0, 0.1847], ["N", 0.1667, 0.3333, 0.1847], ["N", 0.3333, 0.6667, 0.1847], ["N", 0.3333, 0.1667, 0.1847], ["N", 0.5, 0.5, 0.1847], ["N", 0.6667, 0.8333, 0.1847], ["N", 0.5, 0.0, 0.1847], ["N", 0.6667, 0.3333, 0.1847], ["N", 0.8333, 0.6667, 0.1847], ["N", 0.8333, 0.1667, 0.1847], ["Ga", 0.0, 0.5, 0.2276], ["Ga", 0.1667, 0.8333, 0.2276], ["Ga", 0.0, 0.0, 0.2276], ["Ga", 0.1667, 0.3333, 0.2276], ["Ga", 0.3333, 0.6667, 0.2276], ["Ga", 0.3333, 0.1667, 0.2276], ["Ga", 0.5, 0.5, 0.2276], ["Ga", 0.6667, 0.8333, 0.2276], ["Ga", 0.5, 0.0, 0.2276], ["Ga", 0.6667, 0.3333, 0.2276], ["Ga", 0.8333, 0.6667, 0.2276], ["Ga", 0.8333, 0.1667, 0.2276], ["N", 0.1667, 0.6667, 0.2416], ["N", 0.3333, 1.0, 0.2416], ["N", 0.1667, 0.1667, 0.2416], ["N", 0.3333, 0.5, 0.2416], ["N", 0.5, 0.8333, 0.2416], ["N", 0.5, 0.3333, 0.2416], ["N", 0.6667, 0.6667, 0.2416], ["N", 0.8333, 1.0, 0.2416], ["N", 0.6667, 0.1667, 0.2416], ["N", 0.8333, 0.5, 0.2416], ["N", 0.0, 0.8333, 0.2416], ["N", 1.0, 0.3333, 0.2416], ["H", 0.3333, 1.0, 0.264], ["H", 0.1667, 0.1667, 0.264], ["H", 0.3333, 0.5, 0.264], ["H", 0.5, 0.8333, 0.264], ["H", 0.6667, 0.6667, 0.264], ["H", 0.6667, 0.1667, 0.264], ["H", 0.8333, 0.5, 0.264], ["H", 0.0, 0.8333, 0.264], ["H", 1.0, 0.3333, 0.264], ["Ta", 0.1708, 0.7265, 0.8701], ["Ho", 0.6065, 0.4354, 0.8712], ["O", 0.4739, 0.3314, 0.7004], ["O", 0.9678, 0.9575, 0.8352], ["O", 0.4757, 0.0059, 0.8121], ["O", 0.19, 0.7333, 0.7872], ["O", 0.4976, 0.6491, 0.9118], ["O", 0.9758, 0.511, 0.6588], ["O", 0.0238, 0.0115, 0.9581], ["O", 0.085, 0.3147, 0.9143], ["O", 0.0476, 0.9218, 0.7067], ["Ho", 0.6517, 0.6653, 0.7986], ["O", 0.5676, 0.4471, 0.7924], ["Ta", 0.1807, 0.3054, 0.7432], ["O", 0.9038, 0.1154, 0.8761], ["O", 0.2993, 0.707, 0.8947], ["Ho", 0.9166, 0.0598, 0.9243], ["O", 0.5825, 0.2822, 0.8361], ["O", 0.81, 0.1245, 0.7719], ["O", 0.939, 0.453, 0.7741], ["O", 0.1952, 0.4101, 0.964], ["O", 0.8965, 0.6362, 0.7121], ["Ho", 0.9514, 0.3465, 0.8757], ["O", 0.2356, 0.0339, 0.792], ["O", 0.6597, 0.8402, 0.6531], ["O", 0.159, 0.3955, 0.8553], ["O", 0.6806, 0.3541, 0.654], ["Ho", 0.6429, 0.1065, 0.8456], ["O", 0.5128, 0.8181, 0.7053], ["O", 0.7412, 0.9898, 0.823], ["Ho", 0.4134, 0.6606, 0.7397], ["O", 0.2214, 0.4508, 0.7698], ["O", 0.4654, 0.7529, 0.7853], ["O", 0.9572, 0.4571, 0.9156], ["O", 0.4029, 0.3863, 0.8853], ["O", 0.1783, 0.327, 0.6557], ["O", 0.321, 0.0184, 0.7035], ["O", 0.6418, 0.8136, 0.9588], ["Ta", 0.606, 0.1743, 0.9264], ["Ta", 0.6646, 0.9577, 0.683], ["Ho", 0.4452, 0.2014, 0.7973], ["O", 0.3333, 0.1809, 0.6555], ["O", 0.8049, 0.6764, 0.9616], ["Ta", 0.3471, 0.3664, 0.6794], ["O", 0.0224, 0.3036, 0.7231], ["Ho", 0.848, 0.8084, 0.7314], ["O", 0.5935, 0.6413, 0.848], ["O", 0.7266, 0.3782, 0.7099], ["O", 0.0277, 0.562, 0.8551], ["O", 0.6248, 0.6421, 0.7458], ["Ho", 0.5429, 0.1867, 0.6844], ["Ho", 0.0448, 0.8415, 0.8078], ["O", 0.0103, 0.5267, 0.9667], ["Ta", 0.3573, 0.8089, 0.8071], ["Ho", 0.797, 0.2605, 0.7407], ["O", 0.3043, 0.6717, 0.8364], ["Ho", 0.3831, 0.5749, 0.8689], ["O", 0.8112, 0.1316, 0.6566], ["O", 0.7271, 0.5759, 0.9087], ["O", 0.6293, 0.273, 0.7674], ["O", 0.7779, 0.8437, 0.9098], ["Ho", 0.57, 0.4183, 0.7423], ["O", 0.8087, 0.6466, 0.6552], ["O", 0.8175, 0.97, 0.7046], ["Ho", 0.3017, 0.3331, 0.9291], ["O", 0.6675, 0.306, 0.9579], ["Ta", 0.0236, 0.3821, 0.9459], ["O", 0.0883, 0.7868, 0.8987], ["Ta", 0.1725, 0.0079, 0.6765], ["O", 0.8338, 0.6422, 0.8135], ["O", 0.7084, 0.0857, 0.9206], ["O", 0.5072, 0.9911, 0.6579], ["O", 0.5812, 0.9124, 0.8726], ["O", 0.0463, 0.2144, 0.8119], ["Ho", 0.3171, 0.801, 0.6831], ["O", 0.0336, 0.026, 0.6537], ["O", 0.3051, 0.6557, 0.654], ["O", 0.1324, 0.8121, 0.959], ["O", 0.2412, 0.6909, 0.7248], ["O", 0.0267, 0.8166, 0.7589], ["Ho", 0.2134, 0.9928, 0.9294], ["O", 0.33, 0.187, 0.9569], ["Ho", 0.1972, 0.033, 0.7452], ["Ta", 0.6565, 0.6699, 0.9336], ["O", 0.1889, 0.1893, 0.7031], ["O", 0.6633, 0.1073, 0.7074], ["O", 0.1735, 0.8601, 0.6552], ["O", 0.5076, 0.508, 0.9576], ["O", 0.3282, 0.4594, 0.7139], ["Ho", 0.5092, 0.8619, 0.9181], ["O", 0.8497, 0.3061, 0.8323], ["O", 0.3411, 0.2705, 0.7551], ["O", 0.0593, 0.1222, 0.7582], ["O", 0.5005, 0.9982, 0.958], ["O", 0.8958, 0.208, 0.9618], ["Ho", 0.7547, 0.8744, 0.8618], ["O", 0.1464, 0.1157, 0.9038], ["O", 0.4278, 0.0499, 0.9097], ["O", 0.8339, 0.8691, 0.7792], ["Ho", 0.945, 0.6391, 0.9331], ["Ta", 0.8289, 0.5169, 0.6775], ["Ho", 0.1022, 0.1632, 0.8577], ["O", 0.4757, 0.4907, 0.6534], ["Ho", 0.7688, 0.4252, 0.8049], ["O", 0.6783, 0.2864, 0.8918], ["Ta", 0.8885, 0.051, 0.7953], ["Ho", 0.0835, 0.4282, 0.8101], ["O", 0.2191, 0.8575, 0.8403], ["Ho", 0.0519, 0.6417, 0.7461], ["Ho", 0.9922, 0.1749, 0.6829]]}, "structure_after_r2scan": {"lattice_angstrom": [[9.567, 5.524, 0.0], [-9.567, 5.524, 0.0], [0.0, 0.0, 45.644]], "sites_fractional": [["Ga", 0.9989, 0.499, 0.6173], ["Ga", 0.1649, 0.8295, 0.6135], ["Ga", 0.0003, 0.999, 0.6135], ["Ga", 0.1683, 0.3326, 0.6161], ["Ga", 0.3302, 0.6615, 0.6153], ["Ga", 0.3335, 0.1668, 0.6138], ["Ga", 0.498, 0.4991, 0.614], ["Ga", 0.6638, 0.8289, 0.6131], ["Ga", 0.4995, 0.992, 0.6167], ["Ga", 0.6674, 0.3324, 0.6139], ["Ga", 0.8282, 0.6616, 0.6153], ["Ga", 0.8283, 0.1581, 0.6172], ["N", 0.1613, 0.6624, 0.6007], ["N", 0.3347, 0.9987, 0.6015], ["N", 0.1673, 0.1666, 0.6001], ["N", 0.3307, 0.4962, 0.6002], ["N", 0.4964, 0.829, 0.6001], ["N", 0.5003, 0.3321, 0.6006], ["N", 0.6649, 0.6627, 0.6003], ["N", 0.8335, 0.9975, 0.6004], ["N", 0.6646, 0.1619, 0.6019], ["N", 0.8344, 0.4984, 0.6007], ["N", 0.9965, 0.829, 0.6012], ["N", 0.9973, 0.33, 0.6036], ["Ga", 0.1656, 0.6654, 0.5582], ["Ga", 0.3345, 0.0001, 0.5583], ["Ga", 0.1671, 0.1675, 0.5577], ["Ga", 0.3327, 0.4996, 0.558], ["Ga", 0.499, 0.8329, 0.5579], ["Ga", 0.5002, 0.3334, 0.5578], ["Ga", 0.6666, 0.6661, 0.5577], ["Ga", 0.8335, 0.0003, 0.5579], ["Ga", 0.6664, 0.1654, 0.5587], ["Ga", 0.8343, 0.5002, 0.5582], ["Ga", 0.9991, 0.8324, 0.558], ["Ga", 0.9996, 0.3331, 0.5594], ["N", 0.0, 0.5, 0.5438], ["N", 0.1667, 0.8333, 0.5438], ["N", 0.0, 0.0, 0.5438], ["N", 0.1667, 0.3333, 0.5438], ["N", 0.3333, 0.6667, 0.5438], ["N", 0.3333, 0.1667, 0.5438], ["N", 0.5, 0.5, 0.5438], ["N", 0.6667, 0.8333, 0.5438], ["N", 0.5, 0.0, 0.5438], ["N", 0.6667, 0.3333, 0.5438], ["N", 0.8333, 0.6667, 0.5438], ["N", 0.8333, 0.1667, 0.5438], ["Ga", 0.0, 0.5, 0.5009], ["Ga", 0.1667, 0.8333, 0.5009], ["Ga", 0.0, 0.0, 0.5009], ["Ga", 0.1667, 0.3333, 0.5009], ["Ga", 0.3333, 0.6667, 0.5009], ["Ga", 0.3333, 0.1667, 0.5009], ["Ga", 0.5, 0.5, 0.5009], ["Ga", 0.6667, 0.8333, 0.5009], ["Ga", 0.5, 0.0, 0.5009], ["Ga", 0.6667, 0.3333, 0.5009], ["Ga", 0.8333, 0.6667, 0.5009], ["Ga", 0.8333, 0.1667, 0.5009], ["N", 0.1667, 0.6667, 0.4869], ["N", 0.3333, 1.0, 0.4869], ["N", 0.1667, 0.1667, 0.4869], ["N", 0.3333, 0.5, 0.4869], ["N", 0.5, 0.8333, 0.4869], ["N", 0.5, 0.3333, 0.4869], ["N", 0.6667, 0.6667, 0.4869], ["N", 0.8333, 1.0, 0.4869], ["N", 0.6667, 0.1667, 0.4869], ["N", 0.8333, 0.5, 0.4869], ["N", 0.0, 0.8333, 0.4869], ["N", 1.0, 0.3333, 0.4869], ["Ga", 0.1667, 0.6667, 0.444], ["Ga", 0.3333, 1.0, 0.444], ["Ga", 0.1667, 0.1667, 0.444], ["Ga", 0.3333, 0.5, 0.444], ["Ga", 0.5, 0.8333, 0.444], ["Ga", 0.5, 0.3333, 0.444], ["Ga", 0.6667, 0.6667, 0.444], ["Ga", 0.8333, 1.0, 0.444], ["Ga", 0.6667, 0.1667, 0.444], ["Ga", 0.8333, 0.5, 0.444], ["Ga", 0.0, 0.8333, 0.444], ["Ga", 1.0, 0.3333, 0.444], ["N", 0.0, 0.5, 0.43], ["N", 0.1667, 0.8333, 0.43], ["N", 0.0, 0.0, 0.43], ["N", 0.1667, 0.3333, 0.43], ["N", 0.3333, 0.6667, 0.43], ["N", 0.3333, 0.1667, 0.43], ["N", 0.5, 0.5, 0.43], ["N", 0.6667, 0.8333, 0.43], ["N", 0.5, 0.0, 0.43], ["N", 0.6667, 0.3333, 0.43], ["N", 0.8333, 0.6667, 0.43], ["N", 0.8333, 0.1667, 0.43], ["Ga", 0.0, 0.5, 0.3871], ["Ga", 0.1667, 0.8333, 0.3871], ["Ga", 0.0, 0.0, 0.3871], ["Ga", 0.1667, 0.3333, 0.3871], ["Ga", 0.3333, 0.6667, 0.3871], ["Ga", 0.3333, 0.1667, 0.3871], ["Ga", 0.5, 0.5, 0.3871], ["Ga", 0.6667, 0.8333, 0.3871], ["Ga", 0.5, 0.0, 0.3871], ["Ga", 0.6667, 0.3333, 0.3871], ["Ga", 0.8333, 0.6667, 0.3871], ["Ga", 0.8333, 0.1667, 0.3871], ["N", 0.1667, 0.6667, 0.3731], ["N", 0.3333, 1.0, 0.3731], ["N", 0.1667, 0.1667, 0.3731], ["N", 0.3333, 0.5, 0.3731], ["N", 0.5, 0.8333, 0.3731], ["N", 0.5, 0.3333, 0.3731], ["N", 0.6667, 0.6667, 0.3731], ["N", 0.8333, 1.0, 0.3731], ["N", 0.6667, 0.1667, 0.3731], ["N", 0.8333, 0.5, 0.3731], ["N", 0.0, 0.8333, 0.3731], ["N", 1.0, 0.3333, 0.3731], ["H", 0.3333, 1.0, 0.3507], ["H", 0.1667, 0.1667, 0.3507], ["H", 0.3333, 0.5, 0.3507], ["H", 0.5, 0.8333, 0.3507], ["H", 0.6667, 0.6667, 0.3507], ["H", 0.6667, 0.1667, 0.3507], ["H", 0.8333, 0.5, 0.3507], ["H", 0.0, 0.8333, 0.3507], ["H", 1.0, 0.3333, 0.3507], ["Ga", 0.001, 0.5066, 0.0051], ["Ga", 0.1632, 0.8336, 0.9977], ["Ga", 0.0053, 0.0028, 0.9965], ["Ga", 0.1725, 0.3407, 0.0021], ["Ga", 0.3359, 0.6684, 0.0077], ["Ga", 0.3364, 0.171, 0.9959], ["Ga", 0.5068, 0.503, 0.9971], ["Ga", 0.6667, 0.8339, 0.9977], ["Ga", 0.5023, 0.0025, 0.9983], ["Ga", 0.6681, 0.3318, 0.9985], ["Ga", 0.8326, 0.6723, 0.0003], ["Ga", 0.8369, 0.1687, 0.0009], ["N", 0.1714, 0.6735, 0.0154], ["N", 0.3329, 0.0024, 0.0118], ["N", 0.1708, 0.1715, 0.0128], ["N", 0.3421, 0.5042, 0.0148], ["N", 0.503, 0.8366, 0.0139], ["N", 0.5021, 0.335, 0.0124], ["N", 0.6653, 0.6693, 0.0139], ["N", 0.8355, 0.0002, 0.0123], ["N", 0.6701, 0.167, 0.0141], ["N", 0.8303, 0.5025, 0.0142], ["N", 0.0006, 0.8367, 0.0139], ["N", 0.0029, 0.3372, 0.0153], ["Ga", 0.1667, 0.6691, 0.0582], ["Ga", 0.333, 0.0008, 0.0552], ["Ga", 0.1674, 0.1659, 0.0559], ["Ga", 0.3354, 0.4991, 0.0578], ["Ga", 0.5032, 0.8365, 0.0572], ["Ga", 0.4997, 0.3331, 0.0555], ["Ga", 0.666, 0.6668, 0.0563], ["Ga", 0.8342, 0.9994, 0.0557], ["Ga", 0.6671, 0.167, 0.0566], ["Ga", 0.8307, 0.5, 0.057], ["Ga", 0.0001, 0.8342, 0.0562], ["Ga", 1.0, 0.3327, 0.0577], ["N", 0.0, 0.5, 0.0709], ["N", 0.1667, 0.8333, 0.0709], ["N", 0.0, 0.0, 0.0709], ["N", 0.1667, 0.3333, 0.0709], ["N", 0.3333, 0.6667, 0.0709], ["N", 0.3333, 0.1667, 0.0709], ["N", 0.5, 0.5, 0.0709], ["N", 0.6667, 0.8333, 0.0709], ["N", 0.5, 0.0, 0.0709], ["N", 0.6667, 0.3333, 0.0709], ["N", 0.8333, 0.6667, 0.0709], ["N", 0.8333, 0.1667, 0.0709], ["Ga", 0.0, 0.5, 0.1138], ["Ga", 0.1667, 0.8333, 0.1138], ["Ga", 0.0, 0.0, 0.1138], ["Ga", 0.1667, 0.3333, 0.1138], ["Ga", 0.3333, 0.6667, 0.1138], ["Ga", 0.3333, 0.1667, 0.1138], ["Ga", 0.5, 0.5, 0.1138], ["Ga", 0.6667, 0.8333, 0.1138], ["Ga", 0.5, 0.0, 0.1138], ["Ga", 0.6667, 0.3333, 0.1138], ["Ga", 0.8333, 0.6667, 0.1138], ["Ga", 0.8333, 0.1667, 0.1138], ["N", 0.1667, 0.6667, 0.1278], ["N", 0.3333, 1.0, 0.1278], ["N", 0.1667, 0.1667, 0.1278], ["N", 0.3333, 0.5, 0.1278], ["N", 0.5, 0.8333, 0.1278], ["N", 0.5, 0.3333, 0.1278], ["N", 0.6667, 0.6667, 0.1278], ["N", 0.8333, 1.0, 0.1278], ["N", 0.6667, 0.1667, 0.1278], ["N", 0.8333, 0.5, 0.1278], ["N", 0.0, 0.8333, 0.1278], ["N", 1.0, 0.3333, 0.1278], ["Ga", 0.1667, 0.6667, 0.1707], ["Ga", 0.3333, 1.0, 0.1707], ["Ga", 0.1667, 0.1667, 0.1707], ["Ga", 0.3333, 0.5, 0.1707], ["Ga", 0.5, 0.8333, 0.1707], ["Ga", 0.5, 0.3333, 0.1707], ["Ga", 0.6667, 0.6667, 0.1707], ["Ga", 0.8333, 1.0, 0.1707], ["Ga", 0.6667, 0.1667, 0.1707], ["Ga", 0.8333, 0.5, 0.1707], ["Ga", 0.0, 0.8333, 0.1707], ["Ga", 1.0, 0.3333, 0.1707], ["N", 0.0, 0.5, 0.1847], ["N", 0.1667, 0.8333, 0.1847], ["N", 0.0, 0.0, 0.1847], ["N", 0.1667, 0.3333, 0.1847], ["N", 0.3333, 0.6667, 0.1847], ["N", 0.3333, 0.1667, 0.1847], ["N", 0.5, 0.5, 0.1847], ["N", 0.6667, 0.8333, 0.1847], ["N", 0.5, 0.0, 0.1847], ["N", 0.6667, 0.3333, 0.1847], ["N", 0.8333, 0.6667, 0.1847], ["N", 0.8333, 0.1667, 0.1847], ["Ga", 0.0, 0.5, 0.2276], ["Ga", 0.1667, 0.8333, 0.2276], ["Ga", 0.0, 0.0, 0.2276], ["Ga", 0.1667, 0.3333, 0.2276], ["Ga", 0.3333, 0.6667, 0.2276], ["Ga", 0.3333, 0.1667, 0.2276], ["Ga", 0.5, 0.5, 0.2276], ["Ga", 0.6667, 0.8333, 0.2276], ["Ga", 0.5, 0.0, 0.2276], ["Ga", 0.6667, 0.3333, 0.2276], ["Ga", 0.8333, 0.6667, 0.2276], ["Ga", 0.8333, 0.1667, 0.2276], ["N", 0.1667, 0.6667, 0.2416], ["N", 0.3333, 1.0, 0.2416], ["N", 0.1667, 0.1667, 0.2416], ["N", 0.3333, 0.5, 0.2416], ["N", 0.5, 0.8333, 0.2416], ["N", 0.5, 0.3333, 0.2416], ["N", 0.6667, 0.6667, 0.2416], ["N", 0.8333, 1.0, 0.2416], ["N", 0.6667, 0.1667, 0.2416], ["N", 0.8333, 0.5, 0.2416], ["N", 0.0, 0.8333, 0.2416], ["N", 1.0, 0.3333, 0.2416], ["H", 0.3333, 1.0, 0.264], ["H", 0.1667, 0.1667, 0.264], ["H", 0.3333, 0.5, 0.264], ["H", 0.5, 0.8333, 0.264], ["H", 0.6667, 0.6667, 0.264], ["H", 0.6667, 0.1667, 0.264], ["H", 0.8333, 0.5, 0.264], ["H", 0.0, 0.8333, 0.264], ["H", 1.0, 0.3333, 0.264], ["Ta", 0.1826, 0.7317, 0.8687], ["Ho", 0.5976, 0.4285, 0.8703], ["O", 0.477, 0.3184, 0.7006], ["O", 0.9835, 0.9569, 0.8329], ["O", 0.4886, 0.0014, 0.8165], ["O", 0.1443, 0.6745, 0.7918], ["O", 0.5092, 0.6538, 0.9097], ["O", 0.9712, 0.4993, 0.659], ["O", 0.0283, 0.0159, 0.9571], ["O", 0.0894, 0.3134, 0.913], ["O", 0.0473, 0.9036, 0.7066], ["Ho", 0.6569, 0.6422, 0.7985], ["O", 0.5717, 0.4245, 0.7924], ["Ta", 0.1832, 0.279, 0.7445], ["O", 0.9138, 0.1139, 0.8745], ["O", 0.305, 0.7053, 0.8945], ["Ho", 0.9199, 0.0588, 0.9226], ["O", 0.5903, 0.2714, 0.8366], ["O", 0.8086, 0.0845, 0.7684], ["O", 0.9295, 0.4206, 0.7727], ["O", 0.1932, 0.3983, 0.9627], ["O", 0.8843, 0.6168, 0.7137], ["Ho", 0.9756, 0.3526, 0.8738], ["O", 0.2826, 0.9578, 0.784], ["O", 0.6559, 0.8279, 0.6524], ["O", 0.1717, 0.4014, 0.8522], ["O", 0.6761, 0.3404, 0.6544], ["Ho", 0.6557, 0.0928, 0.847], ["O", 0.5064, 0.7978, 0.7045], ["O", 0.7516, 0.9838, 0.8235], ["Ho", 0.4057, 0.6432, 0.7395], ["O", 0.2258, 0.4291, 0.7701], ["O", 0.4325, 0.7598, 0.78], ["O", 0.9463, 0.4408, 0.9144], ["O", 0.3962, 0.3886, 0.8836], ["O", 0.1743, 0.3128, 0.6569], ["O", 0.323, 0.003, 0.7025], ["O", 0.648, 0.8146, 0.9576], ["Ta", 0.59, 0.1636, 0.9285], ["Ta", 0.662, 0.94, 0.6836], ["Ho", 0.4559, 0.1757, 0.7975], ["O", 0.3316, 0.1706, 0.6557], ["O", 0.8091, 0.6695, 0.9603], ["Ta", 0.3467, 0.3496, 0.6799], ["O", 0.0228, 0.2711, 0.7257], ["Ho", 0.8486, 0.7922, 0.7326], ["O", 0.5979, 0.6388, 0.846], ["O", 0.7267, 0.3562, 0.7105], ["O", 0.0398, 0.5649, 0.8558], ["O", 0.6223, 0.6229, 0.7474], ["Ho", 0.5451, 0.1724, 0.6852], ["Ho", 0.0293, 0.8125, 0.8063], ["O", 0.0158, 0.5238, 0.9651], ["Ta", 0.3365, 0.8199, 0.8038], ["Ho", 0.7934, 0.2344, 0.7419], ["O", 0.3173, 0.7013, 0.837], ["Ho", 0.3927, 0.5881, 0.867], ["O", 0.8143, 0.1213, 0.6573], ["O", 0.7309, 0.5786, 0.9064], ["O", 0.6313, 0.2491, 0.7685], ["O", 0.7917, 0.8449, 0.9091], ["Ho", 0.5703, 0.3986, 0.7433], ["O", 0.8051, 0.6312, 0.6555], ["O", 0.8156, 0.949, 0.7041], ["Ho", 0.2985, 0.3228, 0.9269], ["O", 0.6697, 0.2999, 0.9594], ["Ta", 0.0207, 0.3742, 0.9447], ["O", 0.0931, 0.7817, 0.8985], ["Ta", 0.1713, 0.9938, 0.6767], ["O", 0.8334, 0.6206, 0.8129], ["O", 0.7049, 0.0954, 0.9159], ["O", 0.506, 0.9799, 0.6579], ["O", 0.5916, 0.897, 0.8729], ["O", 0.0448, 0.2091, 0.8106], ["Ho", 0.3149, 0.7886, 0.6837], ["O", 0.0329, 0.013, 0.6537], ["O", 0.2993, 0.647, 0.6535], ["O", 0.1279, 0.807, 0.9585], ["O", 0.232, 0.6715, 0.7244], ["O", 0.0275, 0.7992, 0.7581], ["Ho", 0.2092, 0.9828, 0.9281], ["O", 0.3386, 0.1798, 0.955], ["Ho", 0.2064, 0.0061, 0.7439], ["Ta", 0.6616, 0.6685, 0.9323], ["O", 0.1898, 0.1703, 0.7036], ["O", 0.6603, 0.0881, 0.7076], ["O", 0.1748, 0.8494, 0.6546], ["O", 0.51, 0.5084, 0.9564], ["O", 0.3266, 0.4357, 0.7157], ["Ho", 0.5115, 0.861, 0.917], ["O", 0.8572, 0.3012, 0.8333], ["O", 0.3454, 0.2379, 0.7567], ["O", 0.0716, 0.0933, 0.7612], ["O", 0.5121, 0.9955, 0.9591], ["O", 0.8921, 0.1996, 0.9603], ["Ho", 0.7622, 0.8638, 0.8612], ["O", 0.151, 0.1146, 0.9025], ["O", 0.4148, 0.0163, 0.911], ["O", 0.8405, 0.845, 0.7816], ["Ho", 0.9455, 0.6308, 0.9312], ["Ta", 0.824, 0.5013, 0.6783], ["Ho", 0.1093, 0.1625, 0.8561], ["O", 0.4704, 0.4786, 0.6539], ["Ho", 0.7682, 0.4032, 0.8054], ["O", 0.6222, 0.2849, 0.8974], ["Ta", 0.8961, 0.0348, 0.7954], ["Ho", 0.0901, 0.4307, 0.8072], ["O", 0.2071, 0.861, 0.839], ["Ho", 0.0453, 0.6183, 0.7472], ["Ho", 0.9907, 0.1549, 0.684]]}, "definitions": "The barrier for holes is the channel's valence edge less the insulator's, and that for electrons is the insulator's conduction edge less the channel's. By our own rule, the glass's valence edge passes over one filled level for every 20 anions, which in oxides usually puts it 0.2 to 0.7 eV under the highest, and with nitrogen can put it further. Its conduction edge passes over up to as many empty levels that are spread over fewer than ten atoms.", "run_times": ["r²SCAN and HSE06 on the channel's crystal in our DFT code (4 atoms): 11 s on 16 vCPUs (Intel Xeon).", "melt, quench and vibrations of the glass with PET-MAD, 6 runs (95 atoms): 1,827 to 1,907 s each on 4 vCPUs (AMD EPYC).", "r²SCAN relaxation of the glass in our DFT code, 6 runs (95 atoms): 103 to 598 s each on 16 vCPUs (AMD EPYC).", "levels of the glass in our DFT code, once with HSE06 and twice with dielectric-dependent PBE0, 6 runs (95 atoms): 207 to 459 s each on 16 vCPUs (AMD EPYC, Intel Xeon).", "melt and quench of the insulator on the channel with PET-MAD, 10 runs (278 atoms): 1,091 to 1,837 s each on 16 vCPUs (AMD EPYC, Intel Xeon).", "r²SCAN relaxation of the stack in our DFT code, 10 runs (368 atoms): 366 to 1,556 s each on 16 vCPUs (AMD EPYC, Intel Xeon)."]}